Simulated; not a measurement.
{"formula": "Sc5Ge3C", "space_group": "P6_3/mcm", "property": "magnetic moments under pressure", "method": {"name": "r²SCAN, from cells of slightly less and more volume with the shape and atoms relaxed, at 0 K", "program": "dft", "known_error": "In our tests of r²SCAN on three strongly magnetic metals, the net moment's fall with pressure was within 12% of the measured one in two of them, but three times too small in YFe₂, and in 29 crystals whose d ln m/d ln V was 1 or more, another meta-GGA found no magnetic order in half, and typically differed by a factor of two in the rest."}, "caution": "Some of these results are doubtful; see the notes after them.", "values": {"log_moment_slope_with_log_volume": null, "hydrostatic_bulk_modulus_GPa": 94.4}, "structure": {"cell": {"a": 7.959, "c": 5.944}, "sites": [["Sc", "4d", "1/3", "2/3", 0], ["Sc", "6g", 0.2183, 0, 0.25], ["Ge", "6g", 0.5904, 0, 0.25], ["C", "2b", 0, 0, 0]], "relaxed_in": "r²SCAN", "starting_structure": "a guess, made by putting other elements into another crystal's structure, and relaxing or resizing it with learned potentials"}, "ground_state": {"method": "r²SCAN", "program": "dft", "energy_above_hull_meV_per_atom": 4, "magnetic_order": "ferromagnetic", "kind_of_order_is_decided_in_this_method": false}, "notes_on_the_results": {"notes": ["With 2% less and more volume (steps of 0.02 in ln V), and the shape and atoms relaxed, in the same magnetic order, the pressure changes by +1.96 and −1.82 GPa, which is a bulk modulus of 94.4 GPa. Each 1% of volume changes a by 0.28% and c by 0.44%.", "The moments are too weak for a slope, at 0.031 μB per atom. From the squeezed cell to the stretched one, the integral of the spin density's size is 0.033, 0.031 and 0.029 μB per atom.", "Its elastic constants didn't settle whether the structure is mechanically stable, and these results are for it with its symmetry kept.", "The remaining notes are on the crystal's structure and ground state.", "The magnetic order is undecided, since the lowest states are too close to rank with confidence. DFT often gives a metal weak moments that the real one lacks, so this one's may not be real."]}, "run_times": {"this_property": ["r²SCAN relaxation in a fixed cell, 6 runs (18 atoms, 441 k-points, spin-polarised): from 31 s (1 step) to 4.0 min (4 steps) on 16 vCPUs (Intel Xeon), summing to 10 min."]}}